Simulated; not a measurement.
{"step": "SiCl2OC(CH3)(CHC(CH3)(O))* → acac* + SiCl2*", "abbreviations": {"acac": "acetylacetonate, C5H7O2"}, "face": "NiSi₂(111)", "about": "Part of a network of reactions for the thermal atomic layer deposition of NiSi2 on itself. The slab was cut from the crystal at rev-vdW-DF2's lattice (a = 5.437 Å), and is 10.9 Å thick, with its lowest 50% of atoms held and Si outermost. In rev-vdW-DF2 it had the lowest surface energy of 18 endings of 9 low-index faces that aren't polar, each in its smallest cell, at chemical potentials midway between those of the film's equilibria with its two neighbouring solids. In rev-vdW-DF2's tests of this slab with Cl, CO and an adatom, a finer k-mesh than the energies' moved an energy of adsorption by up to 0.02 eV (2.5%), a wider cell (where the site was the same) by 0.009 eV (1.1%), and more held layers by 0.01 eV (1.2%), where the percentages are of those energies' mean size.", "method": "Plane-wave PAW DFT in our DFT code. rev-vdW-DF2 made the structures and vibrations, from starts that learned potentials proposed, and r²SCAN+rVV10, optB88-vdW and RPBE are single points on those structures. optB88-vdW is close kin to rev-vdW-DF2, so their agreement shows little, and RPBE has no dispersion, so it binds large fragments too weakly. A star marks what is adsorbed. Each fragment is alone in its cell on a clean face, where a film that grows is crowded and rough. Energies are electronic, with no zero-point energy unless they say so. The slab is Ni48Si96, with its lowest 72 atoms held, in a cell of 1.54 nm² by 30 Å, with a dipole correction. Its k-mesh is 2×2 shifted for structures and 2×2 shifted for energies, which are extrapolated from a Gaussian smearing of 0.2 eV. Each energy had a search for lower electronic states. rev-vdW-DF2's also tested for a magnet, and the other methods have spin only where it found one. Wavenumbers are with the slab held still, so by the reduced mass the stretch of a bond to one of its atoms is too low, by up to about half where that atom is much the lighter. Reactants and products are each at their lowest found, and apart, from runs that aren't among those timed here. Atoms count as bonded within 1.22 times the sum of their covalent radii plus 0.1 Å, and hollows of different stacking aren't told apart.", "search": "The learned potential PET-MAD began 18 scans and 40 guesses with the bonds half made, and refined the lowest, which it also tried at 24 other places. Another learned potential climbed from 32 copies of the lowest tops. DFT tried 4 of the lowest paths, and a lower one may exist. Moves between sites and conformers are taken to be faster than the step. One calculator jumped between all these structures, which is the likely cause of any warning on its trajectory's energy.", "known_errors": ["Against 15 barriers of small molecules on Ru, Rh, Ir and NiAl, derived from measurements (three are those of functionals that match molecular beams, one of them RPBE), the mean absolute error was 0.41 eV (46% of the mean size) in rev-vdW-DF2, 0.50 (55%) in r²SCAN+rVV10, 0.35 (39%) in optB88-vdW and 0.16 (18%) in RPBE. On average rev-vdW-DF2 put the 7 from the gas 0.56 eV (77%) too low, the 5 splittings on the surface 0.29 eV (31%) too low and the 3 recombinations 0.28 eV (22%) too high. In rev-vdW-DF2, 29 differences between them of over 0.2 eV (0.87 on average) were 58% off, and 86% had the right sign. So rev-vdW-DF2 missed our pass mark (0.2 eV and 25%, with differences under 50% off and 85% right in sign). RPBE met it. Trends between faces are barely tested. No measured case had a halogen, a precursor or a large ligand, or was on Mo or a silicide.", "A random 162 steps were searched again on PET-MAD alone, about three times as hard and from another seed. In rev-vdW-DF2 its top was over 0.1 eV lower (about 14% of a typical barrier) in 24, and that much higher in 11. Only 10 of the lower ones were converged saddles that lead to the products, and those were at most 0.5 eV lower.", "As a test of the program alone, VASP made r²SCAN+rVV10 single points on the same structures for 1099 steps of smaller fragments without spin. Its barriers differed from our DFT code's by a mean 0.004 eV (0.6% of their mean size), and by at most 0.03."], "outcome": "The top is a saddle that was converged on DFT's forces, with a negative curvature along its mode. DFT relaxations from its two sides gave the structures before and after it. Those could stop at 0.05 eV/Å, so either may be a shelf and no true minimum.", "top_above_the_reactants_eV": {"rev-vdW-DF2": 1.54, "r²SCAN+rVV10": 1.76, "optB88-vdW": 1.58, "RPBE": 1.27, "range": "0.49 eV, 32% of their mean size (0.22 eV without RPBE)"}, "reaction_energy_eV": {"rev-vdW-DF2": 0.9, "r²SCAN+rVV10": 1.11, "optB88-vdW": 0.93, "RPBE": 0.52, "range": "0.59 eV, 68% of their mean size (0.21 eV without RPBE)", "signs": "agree"}, "rates": {"about": "By transition-state theory, at kT/h over the highest in free energy of the top and the two sides, with no tunnelling, diffusion or count of equivalent paths. Where two fragments meet, a constant is per site, and is to be multiplied by both coverages. The adsorbate's atoms vibrate harmonically on a rigid slab, with imaginary modes and those under 50 cm⁻¹ raised to that, which understates the entropy of what is loosely bound.", "°C": [200, 300, 400], "forward": {"rev-vdW-DF2_zero_point_change_to_the_top_eV": -0.03, "rev-vdW-DF2_prefactor_over_the_top_at_300_°C_per_s": "1.7e+14", "log10_rate_constant_per_s": {"rev-vdW-DF2": [-1.9, 1.0, 3.0], "r²SCAN+rVV10": [-4.3, -1.0, 1.3], "optB88-vdW": [-2.4, 0.6, 2.7], "RPBE": [0.9, 3.3, 5.0], "range": [5.2, 4.3, 3.7], "range_without_RPBE": [2.4, 2.0, 1.7]}}, "backward": {"rev-vdW-DF2_zero_point_change_to_the_top_eV": 0.02, "rev-vdW-DF2_prefactor_over_the_top_at_300_°C_per_s": "2.5e+12", "log10_rate_constant_per_s": {"rev-vdW-DF2": [5.3, 6.6, 7.4], "r²SCAN+rVV10": [5.2, 6.5, 7.3], "optB88-vdW": [5.2, 6.4, 7.3], "RPBE": [4.1, 5.6, 6.6], "range": [1.2, 1.0, 0.8], "range_without_RPBE": [0.1, 0.2, 0.1]}}}, "in_rev-vdW-DF2": {"apart": {"SiCl2OC(CH3)(CHC(CH3)(O))*": "O to 1 Si; C to 1 Si; Si to 1 Si", "acac*": "O to 1 Si (×2)", "SiCl2*": "Si to 2 Si"}, "along_the_path": {"before": {"eV_against_the_top_on_the_structures_mesh": -0.6, "parting_O14–Si15_Å": 1.72, "bonded": "O to 1 Si; Si to 1 Ni and 2 Si"}, "top": {"eV_against_the_top_on_the_structures_mesh": 0.0, "parting_O14–Si15_Å": 2.51, "bonded": "O to 1 Si; Si to 1 Ni and 1 Si"}, "after": {"eV_against_the_top_on_the_structures_mesh": -0.57, "parting_O14–Si15_Å": 3.14, "bonded": "O to 1 Si (×2); Si to 1 Ni and 1 Si"}}, "at_the_top": {"bonds_to_the_slab_Å": {"O6–Si(s)": [1.7], "Si15–Ni(s)": [2.3], "Si15–Si(s)": [2.37]}, "own_bonds_Å": {"C1–C5": 1.49, "C5–O6": 1.34, "C5–C7": 1.37, "C7–C9": 1.45, "C9–C10": 1.51, "C9–O14": 1.26, "Si15–Cl16": 2.1, "Si15–Cl17": 2.08}, "bader_charge_e": -0.71, "bader_charges_e": {"C1": 0.02, "C5": 0.6, "O6": -1.36, "C7": -0.03, "C9": 0.87, "C10": -0.0, "O14": -1.15, "Si15": 1.58, "Cl16": -0.73, "Cl17": -0.72}, "work_function_eV": {"clean": 4.74, "with_it": 4.32}, "d_band_centre_of_the_bonded_atoms_when_clean_eV": -2.66, "largest_move_of_a_slab_atom_Å": 0.16, "wavenumbers_cm-1": "50i 17 44 53 67 90 98 111 118 130 136 140 165 176 188 207 241 333 359 458 480 496 512 533 612 625 795 907 932 995 1003 1009 1014 1170 1208 1336 1342 1355 1405 1413 1418 1427 1495 1597 2920 2946 2978 3011 3051 3053 3102", "structure_Å": "C1 0.00 0.00 3.23; H2 -0.24 0.57 4.14; H3 -0.18 -1.07 3.41; H4 -0.68 0.30 2.42; C5 1.41 0.19 2.80; O6 1.78 -0.52 1.73; C7 2.29 1.00 3.47; H8 1.88 1.55 4.31; C9 3.70 1.17 3.22; C10 4.38 2.27 3.99; H11 5.25 1.88 4.55; H12 4.78 3.01 3.28; H13 3.70 2.78 4.68; O14 4.35 0.46 2.41; Si15 6.68 -0.01 1.63; Cl16 7.35 1.65 2.72; Cl17 6.61 -1.60 2.97; Si(s) 1.69 -0.27 0.05; Ni(s) 6.07 -0.20 -0.58; Si(s) 8.47 -0.25 0.08"}}, "notes": ["Whatever has over nine atoms other than H is in a wider cell than the rest. Each energy is taken against its own cell's clean slab."], "run_times": ["a search for a fragment's poses with the learned potential PET-MAD (161 atoms): 1,424 s on 16 vCPUs (AMD EPYC).", "a search for a step's saddles with the learned potential PET-MAD (161 atoms): 3,579 s on 16 vCPUs (AMD EPYC).", "rev-vdW-DF2 search for a saddle and its ends in our DFT code, with the learned potential PET-MAD choosing the steps, 2 runs (161 atoms): 1,231 to 2,034 s each on 16 vCPUs (AMD EPYC).", "rev-vdW-DF2 relaxation of a slab in our DFT code (144 atoms): 56 s on 16 vCPUs (AMD EPYC).", "rev-vdW-DF2 single point on a slab in our DFT code, with a search for lower electronic states, 3 runs (144 to 161 atoms): 43 to 505 s each on 16 vCPUs (AMD EPYC).", "r²SCAN+rVV10 single point on a slab in our DFT code, with a search for lower electronic states, 2 runs (144 to 161 atoms): 229 to 266 s each on 16 vCPUs (AMD EPYC).", "optB88-vdW single point on a slab in our DFT code, with a search for lower electronic states, 2 runs (144 to 161 atoms): 49 to 74 s each on 16 vCPUs (AMD EPYC).", "RPBE single point on a slab in our DFT code, with a search for lower electronic states, 2 runs (144 to 161 atoms): 35 to 45 s each on 16 vCPUs (AMD EPYC).", "searches for saddles and their ends with a learned potential, and not DFT (161 atoms): 27 s on one shared H100.", "rev-vdW-DF2 force constants of an adsorbate by finite differences in our DFT code, 3 runs (161 atoms): 1,373 to 1,507 s each on 16 vCPUs (AMD EPYC)."]}